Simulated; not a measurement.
{"formula": "PtAg2Au4", "space_group": "C2/m", "property": "Mössbauer parameters", "of": {"nucleus": "197Au"}, "method": {"name": "r²SCAN", "program": "dft", "known_error": "Those of linear gold(I) were 11 to 38% too small, and those of square-planar gold(III) up to 1.9 mm/s off, most of all where the measured one is near zero."}, "notes": ["Spin–orbit coupling is left out, which can move the gradients at and beside Pt and Au. In our tests it moved some heavy elements' by next to nothing, and Bi's in Bi₂Se₃ by over half.", "Where the asymmetry is near 1, the signs and Vzz's axis say little."], "values": {"sites": {"Au1": {"isomer_shift_mm_per_s": null, "quadrupole_splitting_mm_per_s": 0.93, "Vzz_1e21_V_per_m2": 7.63, "asymmetry": 1.0}, "Au2": {"isomer_shift_mm_per_s": null, "quadrupole_splitting_mm_per_s": 1.3, "Vzz_1e21_V_per_m2": 12.3, "asymmetry": 0.02, "Vzz_axis": "at 74° to its shortest bond (to Pt)"}}}, "structure": {"cell": {"a": 14.3, "b": 2.813, "c": 6.91, "beta": 117.25}, "sites": [["Pt", "2a", 0, 0, 0], ["Ag", "4i", 0.2218, 0, 0.1674], ["Au", "4i", 0.0861, 0, 0.7168], ["Au", "4i", 0.3797, 0, 0.6134]], "relaxed_in": "r²SCAN", "starting_structure": "a calculated one from the Alexandria database"}, "ground_state": {"method": "r²SCAN", "program": "dft", "energy_above_hull_meV_per_atom": 78, "magnetic_order": "none"}, "notes_on_the_results": {"notes": ["The parameters are for atoms at rest. Velocities are for the γ ray of 77.3 keV. The splitting has the sign of eQVzz, for the ground level's tabulated quadrupole moment Q of +547 mb (Stone, IAEA, INDC(NDS)-0833, 2021). A site's number counts its element's sites in the structure's order.", "At Au1 the isomer shift comes out as +0.48 mm/s.", "At Au1 the asymmetry is so near 1 that the quadrupole splitting and Vzz have no sign.", "At Au2 the isomer shift comes out as +0.12 mm/s.", "By Löwdin's projections in the DFT code, Au1's d orbitals hold 9.77 electrons, and dxy + dx²−y² − (dxz + dyz)/2 − dz² is −0.02, with z along the axis of Vzz; Au2's d orbitals hold 9.76 electrons, and dxy + dx²−y² − (dxz + dyz)/2 − dz² is −0.05, with z along the axis of Vzz. These counts move charge from anions to cations, so they compare only between sites with like neighbours, and to about 0.03 electron. A positive imbalance makes Vzz more positive, but uneven p orbitals, which aren't counted, often outweigh it.", "The isomer shift is against a source in Pt, from the density at the nucleus by a straight line that is fitted to the measured shifts of 12 sites. It misses those by nearly a fifth of their range, so the shift isn't given as a value."]}, "run_times": {"this_property": ["r²SCAN single point with electric field gradients (7 atoms, 3,600 k-points): 28 s on 16 vCPUs (Intel Xeon).", "r²SCAN single point with electric field gradients on a coarser k-mesh as a check (7 atoms, 1,568 k-points): 46 s on 4 vCPUs (Intel Xeon).", "r²SCAN single point (7 atoms, 756 k-points): 19 s on 16 vCPUs (Intel Xeon).", "Together these used 16 vCPU-minutes."]}}